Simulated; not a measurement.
{"material": "Hf₅Ge₃ on diamond(111)", "family": "contacts to diamond", "design": {"semiconductor": "diamond", "face": "(111)", "contact": "Hf5Ge3", "termination": null}, "name": "Hf₅Ge₃ on diamond(111)", "semiconductor": "diamond", "semiconductor_face": "(111)", "contact": "Hf5Ge3", "contact_structure": "Mn₅Si₃ type", "contact_space_group": "P6_3/mcm", "spin": "none, so any magnetic order is left out", "terminating_element": null, "segregated_element": null, "method": "Periodic cells of alternating semiconductor and contact, each with two interfaces and its own orientation of the contact, which takes the strain. The learned potential PET-MAD chose each cell's endings and arrangement. Our DFT code then relaxed all but the semiconductor's middle in r²SCAN (PAW, 480 eV). A barrier joins r²SCAN's Fermi level to the bulk's HSE06 band edges through the electrostatic potential in that middle, with spin–orbit coupling in the valence edge. It and the interface energy are means of the cell's two interfaces. The interface energy is against the bulk semiconductor and the strained contact, whose strain energy is the learned potential's, at the chemical potentials given, which are in the middle of any range that is left free, and against the pure element for any added atoms. That with no reservoir has each cell at the potentials that favour it least, of those that the two crystals allow. A relaxation has settled once its forces are under 0.12 eV/Å and the next step promises under 0.03 eV, or once they are under 0.35 eV/Å and two steps have gained under 0.03 eV.", "check_against_measurements": {"summary": "This method failed its comparison with measurements on such contacts. Against published hole barriers of 38 contacts on bare or terminated diamond, it was 0.62 eV off (root mean square), and 0.31 eV too high on average. The difference between two contacts or terminations was 0.66 eV off, which ties with the 0.67 eV of predicting none. Compounds and interface energies are unchecked. That comparison came before terminated faces were made to keep their order, and a rerun of most of those cases was no better. The calculated gap is 5.30 eV, against a measured 5.47 (as quoted by Baumann and Nemanich, Journal of Applied Physics 83, 2072, 1998). So these values are this method's, and aren't known to be a real contact's.", "properties": {}}, "notes": ["with one cell, the barrier is that of the arrangement found, and another search could give a different one", "every interface is clean and at 0 K; the search lets the outer 3 to 4 Å of each crystal mix, which for a reactive metal can take up most or all of the contact, as that may be only 11 Å thick", "the search is short and can miss the lowest arrangement, and the barriers have no image lowering or band bending", "the k-mesh is shifted to leave out the zone's centre, so states at a band's very edge aren't sampled; a negative barrier means that the Fermi level lies in the band, and its size is rough", "VASP supplied the band edges' small steps from the k-mesh to the true extrema, and the spin–orbit shift"], "electron_barrier_eV": 3.98, "hole_barrier_eV": 1.32, "hse06_band_gap_eV": 5.3, "interface_energy_J_per_m2": 3.4, "interface_energy_with_no_reservoir_J_per_m2": 3.5, "values_are": "means over the cells", "cells_without_a_result": 0, "barrier_standard_error_eV": 0.14, "barrier_standard_error_is": "from the 0.14 eV by which such a contact's cells usually scatter", "chemical_potentials_against_the_elements_eV": {"C": 0.0, "Hf": -0.59, "Ge": -0.98}, "cells": [{"contact_face": "(0001)", "contact_strains_percent": [-5.1, -5.1], "area_angstrom2": 49.4, "formula": "C162Ge15Hf24", "electron_barrier_eV": 3.98, "hole_barrier_eV": 1.32, "interface_energy_J_per_m2": 3.4, "rough_electron_barriers_at_the_semiconductors_upper_and_lower_faces_from_the_field_in_its_middle_eV": [3.9, 4.05], "k_mesh": [4, 4, 1], "largest_force_eV_per_angstrom": 0.231, "relaxation_settled": true, "thickest_mixed_layer_angstrom": 0.0, "contact_atoms": 39, "contact_atoms_over_3.6_angstrom_from_the_semiconductors": 24, "structure_from_the_learned_potential": {"lattice_angstrom": [[7.553, 0.0, 0.0], [-3.777, 6.541, 0.0], [-3.582, 1.057, 33.42]], "species": ["Hf", "Hf", "Hf", "Ge", "Ge", "Ge", "Hf", "Hf", "Ge", "Hf", "Hf", "Ge", "Hf", "Ge", "C", "C", "C", "C", "C", "C", "C", "C", "C", "C", "C", "C", "C", "C", "C", "C", "C", "C", "C", "C", "C", "C", "C", "C", "C", "C", "C", "C", "C", "C", "C", "C", "C", "C", "C", "C", "C", "C", "C", "C", "C", "C", "C", "C", "C", "C", "C", "C", "C", "C", "C", "C", "C", "C", "C", "C", "C", "C", "C", "C", "C", "C", "C", "C", "C", "C", "C", "C", "C", "C", "C", "C", "C", "C", "C", "C", "C", "C", "C", "C", "C", "C", "C", "C", "C", "C", "C", "C", "C", "C", "C", "C", "C", "C", "C", "C", "C", "C", "C", "C", "C", "C", "C", "C", "C", "C", "C", "C", "C", "C", "C", "C", "C", "C", "C", "C", "C", "C", "C", "C", "C", "C", "C", "C", "C", "C", "C", "C", "C", "C", "C", "C", "C", "C", "C", "C", "C", "C", "C", "C", "C", "C", "C", "C", "C", "C", "C", "C", "C", "C", "C", "C", "C", "C", "C", "C", "C", "C", "C", "C", "C", "C", "Hf", "Hf", "Hf", "Hf", "Ge", "Ge", "Ge", "Hf", "Hf", "Hf", "Ge", "Ge", "Hf", "Hf", "Ge", "Hf", "Hf", "Hf", "Ge", "Ge", "Hf", "Ge", "Hf", "Hf", "Hf"], "cartesian_positions_angstrom": [[3.945, 4.18, -13.376], [-0.86, 2.591, -13.339], [3.945, 1.001, -13.354], [2.582, 6.519, -13.285], [1.847, 2.578, -13.268], [-1.185, 5.198, -13.189], [1.02, 0.416, -11.753], [1.145, 4.749, -11.744], [-0.493, 6.413, -10.629], [3.052, 2.486, -10.553], [5.658, 0.979, -10.53], [0.324, 2.581, -10.484], [-1.747, 4.132, -10.48], [3.384, 5.174, -10.455], [5.014, 2.889, -8.536], [3.782, 0.731, -8.504], [-1.266, 5.09, -8.468], [0.004, 2.905, -8.459], [2.503, 2.928, -8.451], [1.263, 5.1, -8.444], [1.258, 0.74, -8.436], [6.311, 0.722, -8.437], [3.769, 5.087, -8.437], [2.51, 1.469, -8.02], [-0.001, 5.806, -8.023], [-1.268, 3.63, -8.019], [-2.516, 5.83, -8.015], [1.259, 3.654, -8.013], [5.042, 1.452, -8.004], [0.006, 1.448, -7.98], [3.765, 3.625, -7.973], [2.513, 5.818, -7.971], [-0.001, 5.822, -6.428], [2.516, 1.449, -6.41], [-1.271, 3.63, -6.426], [5.028, 1.459, -6.418], [3.781, 3.633, -6.413], [0.005, 1.457, -6.411], [1.249, 3.645, -6.418], [-2.52, 5.826, -6.414], [2.518, 5.809, -6.405], [-0.01, 4.366, -5.918], [5.034, 4.366, -5.914], [6.292, 2.18, -5.913], [5.033, 0.003, -5.912], [2.519, -0.0, -5.906], [1.259, 2.187, -5.913], [3.77, 2.181, -5.908], [-0.002, 0.002, -5.905], [2.515, 4.358, -5.904], [-0.005, 4.365, -4.367], [-2.52, 4.362, -4.366], [5.032, 0.001, -4.366], [6.293, 2.18, -4.364], [-0.001, 0.003, -4.364], [2.516, 4.361, -4.364], [2.517, 0.002, -4.359], [1.259, 2.182, -4.367], [3.772, 2.182, -4.363], [5.033, 2.908, -3.852], [3.774, 5.091, -3.85], [6.292, 0.726, -3.85], [-0.0, 2.909, -3.854], [-1.264, 5.088, -3.85], [1.256, 0.729, -3.85], [2.514, 2.91, -3.85], [1.258, 5.089, -3.851], [3.777, 0.73, -3.851], [5.036, 2.907, -2.313], [3.777, 5.088, -2.313], [6.294, 0.727, -2.313], [0.0, 2.907, -2.313], [-1.259, 5.088, -2.313], [1.259, 0.727, -2.313], [2.518, 2.907, -2.313], [1.259, 5.088, -2.313], [3.777, 0.727, -2.313], [-1.259, 3.634, -1.799], [-2.518, 5.814, -1.799], [0.0, 1.454, -1.799], [1.259, 3.634, -1.799], [0.0, 5.814, -1.799], [2.518, 1.454, -1.799], [3.777, 3.634, -1.799], [2.518, 5.814, -1.799], [5.036, 1.454, -1.799], [-1.259, 3.634, -0.257], [-2.518, 5.814, -0.257], [0.0, 1.454, -0.257], [1.259, 3.634, -0.257], [0.0, 5.814, -0.257], [2.518, 1.454, -0.257], [3.777, 3.634, -0.257], [2.518, 5.814, -0.257], [5.036, 1.454, -0.257], [0.0, 4.361, 0.257], [-1.259, 6.541, 0.257], [1.259, 2.18, 0.257], [2.518, 4.361, 0.257], [1.259, 6.541, 0.257], [3.777, 2.18, 0.257], [5.036, 4.361, 0.257], [0.0, 0.0, 0.257], [-1.259, 2.18, 0.257], [0.0, 4.361, 1.799], [-1.259, 6.541, 1.799], [1.259, 2.18, 1.799], [2.518, 4.361, 1.799], [1.259, 6.541, 1.799], [3.777, 2.18, 1.799], [5.036, 4.361, 1.799], [0.0, 0.0, 1.799], [-1.259, 2.18, 1.799], [1.259, 5.088, 2.313], [3.777, 0.727, 2.313], [2.518, 2.907, 2.313], [3.777, 5.088, 2.313], [6.294, 0.727, 2.313], [5.036, 2.907, 2.313], [-1.259, 5.088, 2.313], [1.259, 0.727, 2.313], [0.0, 2.907, 2.313], [1.258, 5.087, 3.851], [3.78, 0.726, 3.854], [2.519, 2.913, 3.852], [3.775, 5.088, 3.852], [6.296, 0.733, 3.85], [5.034, 2.908, 3.849], [-1.258, 5.09, 3.85], [1.261, 0.728, 3.851], [0.0, 2.911, 3.851], [1.258, 3.635, 4.363], [0.004, 1.456, 4.364], [-0.001, 5.811, 4.366], [5.039, 1.458, 4.365], [3.779, 3.636, 4.367], [-2.517, 5.815, 4.366], [-1.263, 3.634, 4.362], [2.521, 1.456, 4.362], [2.516, 5.82, 4.36], [1.265, 3.635, 5.905], [5.04, 1.454, 5.908], [3.776, 3.642, 5.91], [0.002, 1.449, 5.909], [-0.008, 5.814, 5.91], [-1.263, 3.638, 5.907], [-2.518, 5.816, 5.916], [2.522, 1.457, 5.91], [2.517, 5.825, 5.908], [3.788, 2.189, 6.411], [5.021, 0.003, 6.411], [1.265, 2.182, 6.408], [-2.522, 4.365, 6.426], [6.299, 2.178, 6.408], [-0.001, 4.352, 6.41], [2.515, 4.375, 6.411], [3.782, 6.542, 6.428], [-1.26, 6.543, 6.423], [3.767, 2.205, 7.984], [1.268, 2.183, 7.98], [1.241, 6.526, 7.984], [-1.238, 2.178, 7.981], [-0.002, 4.357, 7.984], [2.513, 4.373, 7.982], [-2.528, 4.374, 8.016], [0.016, 0.002, 8.016], [-1.264, 6.521, 8.014], [2.517, 2.936, 8.457], [0.021, 2.894, 8.456], [1.24, 5.077, 8.458], [5.069, 2.944, 8.465], [3.724, 0.741, 8.464], [6.309, 0.679, 8.466], [3.763, 5.102, 8.494], [-1.268, 5.065, 8.496], [1.28, 0.731, 8.493], [5.035, 1.454, 10.045], [1.998, 1.803, 10.377], [2.476, 5.182, 10.382], [-0.696, 3.905, 10.383], [-0.242, 1.273, 11.644], [-0.034, 6.112, 11.645], [4.056, 3.51, 11.65], [-2.518, 5.817, 12.691], [5.041, 1.444, 12.972], [0.346, 2.057, 14.429], [-1.746, 3.654, 14.44], [2.747, 1.009, 14.45], [0.363, 5.211, 14.447], [3.081, 3.622, 14.444], [2.79, 6.225, 14.454], [5.038, 1.456, 15.836], [-2.51, 5.806, 15.81], [-0.608, 3.631, 17.285], [-0.224, 1.04, 17.252], [-0.232, 6.216, 17.265], [2.202, 2.013, 17.282], [4.252, 3.634, 17.278], [2.197, 5.246, 17.291], [5.061, 1.445, 18.702], [-2.52, 5.821, 18.707]]}, "structure_relaxed_in_r2scan": {"lattice_angstrom": [[7.553, 0.0, 0.0], [-3.777, 6.541, 0.0], [-3.802, 0.649, 33.637]], "species": ["Hf", "Hf", "Hf", "Ge", "Ge", "Ge", "Hf", "Hf", "Ge", "Hf", "Hf", "Ge", "Hf", "Ge", "C", "C", "C", "C", "C", "C", "C", "C", "C", "C", "C", "C", "C", "C", "C", "C", "C", "C", "C", "C", "C", "C", "C", "C", "C", "C", "C", "C", "C", "C", "C", "C", "C", "C", "C", "C", "C", "C", "C", "C", "C", "C", "C", "C", "C", "C", "C", "C", "C", "C", "C", "C", "C", "C", "C", "C", "C", "C", "C", "C", "C", "C", "C", "C", "C", "C", "C", "C", "C", "C", "C", "C", "C", "C", "C", "C", "C", "C", "C", "C", "C", "C", "C", "C", "C", "C", "C", "C", "C", "C", "C", "C", "C", "C", "C", "C", "C", "C", "C", "C", "C", "C", "C", "C", "C", "C", "C", "C", "C", "C", "C", "C", "C", "C", "C", "C", "C", "C", "C", "C", "C", "C", "C", "C", "C", "C", "C", "C", "C", "C", "C", "C", "C", "C", "C", "C", "C", "C", "C", "C", "C", "C", "C", "C", "C", "C", "C", "C", "C", "C", "C", "C", "C", "C", "C", "C", "C", "C", "C", "C", "C", "C", "Hf", "Hf", "Hf", "Hf", "Ge", "Ge", "Ge", "Hf", "Hf", "Hf", "Ge", "Ge", "Hf", "Hf", "Ge", "Hf", "Hf", "Hf", "Ge", "Ge", "Hf", "Ge", "Hf", "Hf", "Hf"], "cartesian_positions_angstrom": [[4.106, 4.549, -13.387], [-0.649, 2.935, -13.392], [4.119, 1.334, -13.315], [2.763, 6.884, -13.312], [2.048, 2.936, -13.316], [-1.019, 5.52, -13.33], [1.279, 0.746, -11.778], [1.25, 5.118, -11.756], [-0.259, 6.864, -10.502], [3.201, 2.961, -10.598], [5.933, 1.329, -10.591], [0.516, 2.911, -10.526], [-1.575, 4.514, -10.621], [3.532, 5.564, -10.532], [5.035, 2.914, -8.544], [3.777, 0.723, -8.456], [-1.258, 5.099, -8.48], [0.006, 2.91, -8.456], [2.509, 2.91, -8.472], [1.259, 5.089, -8.413], [1.258, 0.729, -8.375], [6.298, 0.722, -8.469], [3.77, 5.093, -8.462], [2.51, 1.455, -8.0], [0.002, 5.807, -8.007], [-1.261, 3.642, -8.005], [-2.516, 5.824, -8.002], [1.262, 3.644, -8.002], [5.038, 1.46, -8.0], [0.004, 1.447, -7.999], [3.775, 3.635, -8.002], [2.508, 5.817, -8.003], [-0.001, 5.817, -6.423], [2.518, 1.451, -6.411], [-1.261, 3.628, -6.43], [5.036, 1.457, -6.426], [3.785, 3.629, -6.427], [0.002, 1.452, -6.409], [1.253, 3.635, -6.418], [-2.52, 5.814, -6.413], [2.522, 5.805, -6.418], [-0.003, 4.363, -5.917], [5.036, 4.356, -5.919], [6.292, 2.182, -5.916], [5.036, -0.005, -5.922], [2.516, -0.0, -5.912], [1.257, 2.179, -5.916], [3.782, 2.179, -5.914], [0.002, -0.003, -5.913], [2.52, 4.354, -5.917], [-0.0, 4.359, -4.369], [-2.516, 4.357, -4.37], [5.037, -0.002, -4.373], [6.295, 2.178, -4.367], [-0.001, -0.002, -4.364], [2.52, 4.356, -4.368], [2.519, -0.003, -4.365], [1.259, 2.18, -4.368], [3.778, 2.177, -4.367], [5.034, 2.905, -3.855], [3.778, 5.084, -3.855], [6.292, 0.724, -3.855], [0.0, 2.906, -3.854], [-1.26, 5.086, -3.856], [1.261, 0.725, -3.856], [2.52, 2.903, -3.856], [1.26, 5.086, -3.858], [3.778, 0.723, -3.858], [5.036, 2.907, -2.313], [3.777, 5.088, -2.313], [6.294, 0.727, -2.313], [0.0, 2.907, -2.313], [-1.259, 5.088, -2.313], [1.259, 0.727, -2.313], [2.518, 2.907, -2.313], [1.259, 5.088, -2.313], [3.777, 0.727, -2.313], [-1.259, 3.634, -1.799], [-2.518, 5.814, -1.799], [0.0, 1.454, -1.799], [1.259, 3.634, -1.799], [0.0, 5.814, -1.799], [2.518, 1.454, -1.799], [3.777, 3.634, -1.799], [2.518, 5.814, -1.799], [5.036, 1.454, -1.799], [-1.259, 3.634, -0.257], [-2.518, 5.814, -0.257], [0.0, 1.454, -0.257], [1.259, 3.634, -0.257], [0.0, 5.814, -0.257], [2.518, 1.454, -0.257], [3.777, 3.634, -0.257], [2.518, 5.814, -0.257], [5.036, 1.454, -0.257], [0.0, 4.361, 0.257], [-1.259, 6.541, 0.257], [1.259, 2.18, 0.257], [2.518, 4.361, 0.257], [1.259, 6.541, 0.257], [3.777, 2.18, 0.257], [5.036, 4.361, 0.257], [0.0, 0.0, 0.257], [-1.259, 2.18, 0.257], [0.0, 4.361, 1.799], [-1.259, 6.541, 1.799], [1.259, 2.18, 1.799], [2.518, 4.361, 1.799], [1.259, 6.541, 1.799], [3.777, 2.18, 1.799], [5.036, 4.361, 1.799], [0.0, 0.0, 1.799], [-1.259, 2.18, 1.799], [1.259, 5.088, 2.313], [3.777, 0.727, 2.313], [2.518, 2.907, 2.313], [3.777, 5.088, 2.313], [6.294, 0.727, 2.313], [5.036, 2.907, 2.313], [-1.259, 5.088, 2.313], [1.259, 0.727, 2.313], [0.0, 2.907, 2.313], [1.257, 5.088, 3.856], [3.782, 0.725, 3.856], [2.518, 2.907, 3.855], [3.78, 5.089, 3.858], [6.295, 0.728, 3.854], [5.031, 2.907, 3.855], [-1.262, 5.086, 3.858], [1.258, 0.726, 3.857], [0.002, 2.906, 3.855], [1.259, 3.634, 4.366], [0.0, 1.453, 4.368], [-0.004, 5.812, 4.367], [5.038, 1.455, 4.368], [3.774, 3.636, 4.369], [-2.517, 5.816, 4.376], [-1.261, 3.629, 4.365], [2.522, 1.451, 4.364], [2.517, 5.817, 4.365], [1.26, 3.633, 5.912], [5.035, 1.453, 5.916], [3.778, 3.643, 5.917], [0.004, 1.449, 5.916], [-0.006, 5.813, 5.916], [-1.265, 3.627, 5.915], [-2.518, 5.813, 5.926], [2.526, 1.45, 5.914], [2.517, 5.821, 5.915], [3.785, 2.191, 6.412], [5.024, 0.002, 6.415], [1.269, 2.177, 6.407], [-2.519, 4.361, 6.43], [6.297, 2.167, 6.416], [-0.007, 4.352, 6.408], [2.514, 4.372, 6.409], [3.779, 6.543, 6.429], [-1.259, 6.538, 6.428], [3.778, 2.208, 7.988], [1.27, 2.186, 7.971], [1.234, 6.527, 7.992], [-1.234, 2.167, 7.993], [0.002, 4.35, 7.974], [2.51, 4.365, 7.972], [-2.517, 4.374, 8.01], [0.012, -0.007, 8.009], [-1.268, 6.533, 8.012], [2.524, 2.941, 8.456], [0.03, 2.886, 8.458], [1.228, 5.073, 8.457], [5.076, 2.945, 8.47], [3.726, 0.748, 8.475], [6.306, 0.669, 8.474], [3.78, 5.093, 8.488], [-1.265, 5.084, 8.49], [1.263, 0.723, 8.488], [5.048, 1.467, 10.082], [1.881, 1.778, 10.338], [2.554, 5.111, 10.34], [-0.653, 4.025, 10.344], [-0.235, 1.27, 11.802], [-0.025, 6.116, 11.79], [4.044, 3.524, 11.802], [-2.483, 5.831, 12.872], [5.038, 1.471, 13.106], [0.336, 2.037, 14.731], [-1.735, 3.637, 14.608], [2.741, 1.018, 14.612], [0.346, 5.211, 14.652], [3.083, 3.614, 14.661], [2.762, 6.196, 14.518], [5.054, 1.424, 15.996], [-2.549, 5.803, 15.957], [-0.648, 3.602, 17.509], [-0.239, 1.015, 17.479], [-0.241, 6.177, 17.43], [2.197, 1.963, 17.501], [4.222, 3.61, 17.442], [2.164, 5.192, 17.468], [5.012, 1.412, 18.877], [-2.524, 5.767, 18.884]]}}], "notes_on_the_results": {"notes": ["the search could add or remove atoms at the chemical potentials given, as if from a reservoir, and the interface energy includes what that gained; had the two crystals been their only source, with pure elements left over, the same cells would give 3.50 J/m², or less if those elements reacted in turn"]}, "run_times": ["structure search with the learned potential PET-MAD (201 atoms): 2,207 s on 16 vCPUs (AMD EPYC).", "r²SCAN relaxation in our DFT code (201 atoms): 582 s on 16 vCPUs (AMD EPYC).", "r²SCAN single point in our DFT code (201 atoms): 1,104 s on 16 vCPUs (Intel Xeon)."]}